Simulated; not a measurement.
{"formula": "Ag2ZnSnTe3S", "space_group": "Cm", "property": "phonon spectrum", "method": {"name": "harmonic phonons by finite displacements in r²SCAN+rVV10", "program": "The DFT code for the forces and phonopy 4.13 for the dynamical matrices, with our own scripts for the force constants, their interpolation and the sums", "known_error": "In our tests on crystals that r²SCAN makes metals without moments, the entropy at 298 K was typically 2% from the measured one and at worst 13% too low (13 crystals), the highest optical frequency at Γ, without any longitudinal shift, typically 4% and at worst 14% (14), and the zone's boundary wasn't tested. Those tests had phonopy's usual interpolation, and not this one, which hasn't been tested against measurement. It's least sure for the softest sound waves, which it can make too stiff or too soft, and so for the displacements, above all in layers, chains or molecules."}, "notes": ["The force constants are from frozen waves at 6 distinct wavevectors, on a superlattice that is at least 12 Å across. The softest waves were calculated again with more k-points.", "The electrons are smeared by 0.15 eV, which weakens any anomaly that comes from the Fermi surface.", "The sums over the modes are given whether or not the crystal survives to each temperature, and leave out anharmonicity, thermal expansion and the electrons' part.", "The k-points can move a metal's low modes far: in our tests a denser mesh raised one by half in one metal, and made a large imaginary one real in another.", "An instability that the Fermi surface causes between the calculated wavevectors could be missed, as could a weak one to a uniform strain.", "The Debye temperature is that of a Debye spectrum with the same mean frequency, and can lie far from the usual one, which rests on the sound waves.", "Wavevectors q are in the reciprocal axes of the conventional cell. After ≡ comes the shortest equivalent one.", "The values leave out spin–orbit coupling.", "The remaining notes are on the crystal's structure and ground state.", "r²SCAN+rVV10 puts Cu's and Ag's filled d levels too high, so such a compound's gap is typically 0.6 to 1.1 eV too narrow, and can close."], "caution": "Some of these results are doubtful; see the notes after them.", "structure": {"cell": {"a": 8.418, "b": 8.656, "c": 7.628, "beta": 123.26}, "sites": [["Ag", "4b", 0, 0.2216, 0], ["Zn", "2a", 0.4659, 0, 0.4602], ["Sn", "2a", 0.9992, 0, 0.4731], ["Te", "2a", 0.6027, 0, 0.2151], ["Te", "4b", 0.1098, 0.262, 0.721], ["S", "2a", 0.1317, 0, 0.2521]], "relaxed_in": "r²SCAN+rVV10", "starting_structure": "a calculated one from the Open Quantum Materials Database"}, "values": {"has_imaginary_modes": false, "highest_frequency_cm-1": 301, "optical_frequencies_at_gamma_cm-1": [28, 34, 42, 52, 58, 65, 105, 114, 122, 131, 134, 139, 142, 153, 158, 168, 183, 187, 238, 276, 293], "frequencies_at_zone_boundary_cm-1": {"q = (1, 0, 1/2)": [17, 29, 30, 34, 35, 38, 50, 52, 94, 102, 109, 115, 122, 137, 141, 147, 158, 159, 173, 183, 186, 240, 277, 296], "q = (1, 0, 0) ≡ (0, 1, 0)": [21, 26, 30, 32, 39, 43, 50, 56, 96, 101, 103, 114, 121, 136, 146, 148, 158, 159, 172, 184, 184, 239, 276, 294], "q = (0, 0, 1/2)": [22, 24, 27, 40, 40, 44, 46, 56, 76, 90, 117, 121, 124, 135, 143, 144, 157, 159, 167, 185, 193, 239, 278, 298], "q = (1/2, 1/2, 1/2)": [25, 34, 34, 37, 49, 53, 61, 65, 83, 96, 104, 115, 130, 134, 138, 141, 158, 164, 166, 178, 189, 242, 277, 301], "q = (1/2, 1/2, 0)": [27, 31, 36, 39, 47, 54, 61, 64, 85, 97, 102, 114, 132, 134, 139, 140, 157, 165, 165, 180, 189, 241, 279, 298]}, "dispersion_cm-1": {"(ζ, 0, 0)": {"ζ = 0": [0, 0, 0, 28, 34, 42, 52, 58, 65, 105, 114, 122, 131, 134, 139, 142, 153, 158, 168, 183, 187, 238, 276, 293], "ζ = 1/4*": [16, 19, 34, 34, 40, 45, 51, 54, 68, 102, 114, 121, 130, 132, 140, 142, 155, 159, 168, 184, 186, 239, 277, 294], "ζ = 1/2*": [24, 29, 29, 39, 43, 50, 50, 64, 83, 99, 110, 112, 131, 136, 137, 141, 157, 160, 170, 185, 185, 240, 279, 296], "ζ = 3/4*": [22, 27, 32, 36, 44, 47, 52, 53, 95, 101, 107, 110, 125, 136, 142, 145, 158, 159, 172, 184, 185, 240, 277, 295], "ζ = 1": [21, 26, 30, 32, 39, 43, 50, 56, 96, 101, 103, 114, 121, 136, 146, 148, 158, 159, 172, 184, 184, 239, 276, 294]}, "(0, ζ, 0)": {"ζ = 0": [0, 0, 0, 28, 34, 42, 52, 58, 65, 105, 114, 122, 131, 134, 139, 142, 153, 158, 168, 183, 187, 238, 276, 293], "ζ = 1/4*": [13, 15, 29, 31, 39, 45, 50, 57, 66, 105, 111, 123, 130, 133, 141, 144, 153, 160, 167, 184, 186, 238, 276, 294], "ζ = 1/2*": [20, 30, 34, 36, 41, 46, 57, 60, 69, 104, 105, 123, 125, 133, 143, 146, 154, 164, 165, 182, 187, 239, 277, 295], "ζ = 3/4*": [22, 30, 33, 41, 41, 44, 45, 57, 87, 101, 104, 119, 122, 135, 146, 147, 157, 161, 170, 182, 186, 239, 276, 295], "ζ = 1": [21, 26, 30, 32, 39, 43, 50, 56, 96, 101, 103, 114, 121, 136, 146, 148, 158, 159, 172, 184, 184, 239, 276, 294]}, "(0, 0, ζ)": {"ζ = 0": [0, 0, 0, 28, 34, 42, 52, 58, 65, 105, 114, 122, 131, 134, 139, 142, 153, 158, 168, 183, 187, 238, 276, 293], "ζ = 1/8*": [10, 10, 22, 30, 33, 42, 51, 57, 64, 105, 114, 122, 132, 132, 140, 142, 154, 158, 167, 183, 188, 238, 276, 294], "ζ = 1/4*": [18, 18, 30, 35, 41, 42, 47, 54, 61, 103, 115, 122, 128, 133, 142, 143, 155, 159, 167, 184, 190, 238, 277, 296], "ζ = 3/8*": [23, 23, 27, 39, 41, 44, 47, 56, 66, 97, 117, 121, 125, 135, 143, 143, 157, 159, 167, 184, 192, 239, 278, 298], "ζ = 1/2": [22, 24, 27, 40, 40, 44, 46, 56, 76, 90, 117, 121, 124, 135, 143, 144, 157, 159, 167, 185, 193, 239, 278, 298]}}, "density_of_states": {"bin_width_cm-1": 20, "percent_of_modes": [1, 15, 16, 4, 4, 10, 12, 11, 8, 8, 0, 2, 3, 4, 4, 0]}, "mean_frequency_cm-1": 123, "mean_frequency_by_element_cm-1": {"Ag": 78, "Zn": 130, "Sn": 129, "Te": 108, "S": 243}, "debye_temperature_of_the_mean_frequency_K": 235, "widest_gap_cm-1": 45, "branch_groups": [{"branches": 21, "range_cm-1": [0, 193], "kinetic_energy_percent": {"Te": 43, "Ag": 28, "Zn": 14, "Sn": 14}}, {"branches": 1, "range_cm-1": [238, 242], "kinetic_energy_percent": {"S": 88, "Ag": 11}}, {"branches": 1, "range_cm-1": [276, 280], "kinetic_energy_percent": {"S": 83, "Zn": 14}}, {"branches": 1, "range_cm-1": [293, 301], "kinetic_energy_percent": {"S": 84, "Sn": 15}}], "zero_point_energy_meV_per_atom": 22.8, "vibrational_free_energy_meV_per_atom": {"50 K": 21, "100 K": 13, "200 K": -16, "298 K": -57, "600 K": -225, "1000 K": -509}, "vibrational_entropy_J_per_K_mol_atoms": {"50 K": 9.6, "100 K": 20.3, "200 K": 35.0, "298 K": 44.4, "600 K": 61.4, "1000 K": 74.1}, "isochoric_heat_capacity_J_per_K_mol_atoms": {"50 K": 11.9, "100 K": 18.8, "200 K": 22.9, "298 K": 24.0, "600 K": 24.7, "1000 K": 24.9}, "isochoric_specific_heat_at_298_K_J_per_g_K": 0.236, "mean_on_site_force_constant_N_per_m": {"Ag": 54, "Zn": 79, "Sn": 153, "Te": 109, "S": 122}, "rms_displacement_along_one_axis_at_298_K_Å": {"Ag": 0.191, "Zn": 0.142, "Sn": 0.12, "Te": 0.137, "S": 0.13}, "rms_displacement_along_one_axis_at_0_K_Å": {"Ag": 0.056, "Zn": 0.053, "Sn": 0.041, "Te": 0.043, "S": 0.055}, "rms_displacement_by_axis_at_298_K_Å": {"Ag": {"a": 0.203, "b": 0.19, "c": 0.186}, "Zn": {"a": 0.138, "b": 0.141, "c": 0.146}, "Sn": {"a": 0.119, "b": 0.118, "c": 0.12}, "Te": {"a": 0.148, "b": 0.135, "c": 0.135}, "S": {"a": 0.118, "b": 0.145, "c": 0.122}}}, "ground_state": {"method": "r²SCAN+rVV10", "program": "dft", "energy_above_hull_meV_per_atom": 100, "magnetic_order": "none"}, "notes_on_the_results": {"notes": ["For the interpolation, each force constant is shared among its pair's periodic images, with weights that fall as the seventh power of their distance, and the shares are then adjusted to meet Born and Huang's conditions of rotational invariance and zero stress. That leaves the modes at the superlattice's own wavevectors as they were calculated.", "The zone's boundary is listed only where a wave doubles the cell. The softest mode there has 57% of its kinetic energy on Ag and 43% on Te, and moves the atoms mostly along a. Ag moves furthest.", "It's calculated as a metal, without LO–TO splitting, so if the real crystal has a gap, the top of each band of modes may be too low.", "The dispersion's lines are in the reciprocal axes of the conventional cell, and run from Γ up to the wave that doubles the primitive cell. A point with * is interpolated, which is least sure for the lowest branches, and can make a real mode imaginary, or an imaginary one real."]}, "run_times": {"this_property": ["r²SCAN+rVV10 single point, 164 runs: from 15 s (8 atoms, 480 k-points) to 2.9 min (16 atoms, 480 k-points) on 16 vCPUs (AMD EPYC), summing to 3.1 h.", "phonopy, phonon spectrum and thermal properties from given force constants (8 atoms): 2 s on 4 vCPUs (AMD EPYC).", "phonopy, phonon spectrum and thermal properties from given force constants (8 atoms): 1 s on 1 vCPU (Intel Xeon).", "phonopy, phonon density of states from given force constants (8 atoms): 1 s on 1 vCPU (Intel Xeon).", "phonopy, phonon dispersion from given force constants (8 atoms): 1 s on 1 vCPU (Intel Xeon).", "Together these used 50 vCPU-hours."]}}